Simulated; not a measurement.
{"formula": "La2Sn3Bi3", "space_group": "Pmmm", "property": "electric field gradients and quadrupole couplings", "method": {"name": "r²SCAN+rVV10", "program": "dft", "known_error": "In our tests on 74 crystals, 83 quadrupole couplings of various elements lay typically 10% from the measured ones, and within 25% four times in five, though small ones can be far off."}, "notes": ["The gradients are for atoms at rest. Vzz is the tensor's principal value of largest size. A coupling is the size of eQVzz/h, for the isotope's tabulated quadrupole moment Q (Stone, IAEA, INDC(NDS)-0833, 2021, and for Bi arXiv:2503.19488). A site's number counts its element's sites in the structure's order. The gradients are calculated with harder PAW data than usual, which can change the gradients at elements other than Bi by about a tenth.", "Spin–orbit coupling is left out, which can move the gradients at and beside Sn and Bi. In our tests it moved some heavy elements' by next to nothing, and Bi's in Bi₂Se₃ by over half."], "caution": "Some of these results are doubtful; see the notes after them.", "structure": {"cell": {"a": 4.829, "b": 5.059, "c": 9.536}, "sites": [["La", "2q", 0, 0, 0.2473], ["Sn", "1e", 0, 0.5, 0], ["Sn", "2t", 0.5, 0.5, 0.2391], ["Bi", "1b", 0.5, 0, 0], ["Bi", "1d", 0.5, 0, 0.5], ["Bi", "1g", 0, 0.5, 0.5]], "relaxed_in": "r²SCAN+rVV10", "starting_structure": "a calculated one from the Alexandria database"}, "values": {"sites": {"La": {"Vzz_1e21_V_per_m2": 2.4, "asymmetry": 0.38, "isotope": "139La", "quadrupole_coupling_size_MHz": 12.0, "highest_NQR_line_MHz": 2.53}, "Sn1": {"Vzz_1e21_V_per_m2": 17.3, "asymmetry": 0.1}, "Sn2": {"Vzz_1e21_V_per_m2": 18.5, "asymmetry": 0.1}, "Bi1": {"Vzz_1e21_V_per_m2": 71.3, "asymmetry": 0.03, "Vzz_axis": "along b", "isotope": "209Bi", "quadrupole_coupling_size_MHz": 728, "highest_NQR_line_MHz": 121}, "Bi2": {"Vzz_1e21_V_per_m2": 75.4, "asymmetry": 0.04, "Vzz_axis": "along b", "isotope": "209Bi", "quadrupole_coupling_size_MHz": 770, "highest_NQR_line_MHz": 128}, "Bi3": {"Vzz_1e21_V_per_m2": 54.1, "asymmetry": 0.04, "Vzz_axis": "along a", "isotope": "209Bi", "quadrupole_coupling_size_MHz": 552, "highest_NQR_line_MHz": 92.0}}}, "ground_state": {"method": "r²SCAN+rVV10", "program": "dft", "energy_above_hull_meV_per_atom": 62, "magnetic_order": "none"}, "notes_on_the_results": {"notes": ["By Löwdin's projections, Bi1's p orbital along the axis of Vzz holds 0.90 electrons, and the two across it 1.14 each on average; Bi2's p orbital along the axis of Vzz holds 0.90 electrons, and the two across it 1.16 each on average; Bi3's p orbital along the axis of Vzz holds 0.95 electrons, and the two across it 1.13 each on average. These counts move charge from anions to cations, so they compare only between sites with like neighbours, and to about 0.03 electron. In our tests such counts followed large changes of a gradient, but not always those of about 10%.", "At La, Sn1 and Sn2, a coarser mesh of k-points may change the gradient by up to a quarter, or by 0.04 × 10²¹ V/m² where it is small.", "The remaining notes are on the crystal's structure and ground state.", "Another structure of this formula, one from Alexandria in space group Pmmm too but with its atoms arranged differently, lies 5 meV per atom below the crystal."]}, "run_times": {"this_property": ["r²SCAN+rVV10 single point with electric field gradients, 2 runs (8 atoms, 800 eV cutoff): 49 s (800 k-points) and 71 s (1,764 k-points) on 16 vCPUs (AMD EPYC).", "r²SCAN+rVV10 single point (8 atoms, 392 k-points): 15 s on 16 vCPUs (AMD EPYC).", "Together these used 36 vCPU-minutes."]}}